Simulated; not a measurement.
{"material": "amorphous B₃₉Si₃₆P₂₅ oxide", "family": "silicate glasses and oxynitrides", "design": {"base": "Si", "second": "P", "second_percent": 25, "third": "B", "third_percent": 39, "fourth": null, "fourth_percent": 0, "nitrogen": 0}, "nominal_atomic_percent": {"B": 13.31, "O": 65.87, "P": 8.53, "Si": 12.29}, "method": "One cell of this glass, which learned potentials quenched from the melt and DFT then relaxed. One cell's values scatter about the glass's. Springs kept the hot anions from pairing. So fast a quench leaves more disorder than a real glass has, and the composition may really crystallise or unmix. VASP then calculated the cells in r²SCAN+rVV10 at one k-point, without spin. A cell counts as relaxed if no force is over 0.15 eV/Å. A learned potential proposes how the ions follow a strain or a field, and directions in which it slides are pinned. That can leave one cell's modulus a fifth too high. The moduli are Voigt's averages, an upper bound. Neighbours are counted within 1.32 times the cation's usual distance to its three nearest anions, and their means are over the cations. The mean bond length averages each kind of bond's median. The formation energy is from the elements' crystals and molecules, whose runs had their own cutoff and k-meshes, with no correction. The electrons' responses are plain r²SCAN's. The spectrum is of independent electrons on a finer mesh, with the empty bands raised by HSE06's shift. Tauc's line is fitted where α is 30,000 to 200,000 per cm, and no gap is given where it ends well below the cells' lowest transitions. The index is at 633 nm, from ε∞ in a finite field, with that spectrum's dispersion.", "check_against_measurements": {"summary": "Against measurements on dense films and bulk glasses of oxides and oxynitrides, this method's mean error, and its root-mean-square error in a change, were: density 1% low and 5% (45 cases); Young's modulus 18% low and 21% (29 cases); index 1% high and 3% (34 cases); dielectric constant κ 3% low and 37% (76 cases); Tauc gap 13% low and 23% (31 cases, and 1 with no value). Over amorphous materials of all sorts, they were 1% high and 2% for 50 bond lengths, and 1% high and 13% for 53 coordination numbers. No formation energy or thermal conductivity was compared.", "properties": {"density": {"bar": "met", "least_change_taken_as_resolved": "12%"}, "Young's modulus": {"bar": "missed, with an error in a change of 21% (23% among films), against a bar of 11% and 64% for predicting no change", "least_change_taken_as_resolved": "26%"}, "refractive index": {"bar": "missed, with an error in a change of 4.1% among films, against a bar of 3.5% and 19% for predicting no change", "least_change_taken_as_resolved": "7%"}, "dielectric constant κ": {"bar": "missed, with an error in a change of 37% (45% among films), against a bar of 15% and 90% for predicting no change", "least_change_taken_as_resolved": "57%"}, "Tauc gap": {"bar": "missed, with an error in a change of 23%, against a bar of 9% and 39% for predicting no change", "least_change_taken_as_resolved": "26%"}, "mean bond length": {"bar": "missed, with an error in a change of 2.7% among films, against a bar of 2% and 22% for predicting no change", "least_change_taken_as_resolved": "4%"}, "mean coordination number": {"bar": "missed, with an error in a change of 13% (15% among films), against a bar of 10% and 69% for predicting no change", "least_change_taken_as_resolved": "17%"}}}, "atoms_in_the_cell": {"B": 13, "O": 68, "P": 9, "Si": 13}, "density_g_per_cm3": 2.299, "youngs_modulus_gpa": 46.183, "mean_coordination": 3.686, "mean_bond_length_angstrom": 1.523, "formation_energy_ev_per_atom": -2.607, "bulk_modulus_gpa": 32.419, "shear_modulus_gpa": 18.289, "failures": [], "structure_from_the_learned_potential": {"cubic_cell_side_angstrom": 11.061, "positions_angstrom": {"B": [[4.477, 4.742, 10.448], [6.447, 5.967, 10.949], [0.747, 5.121, 7.212], [7.36, 1.757, 4.171], [0.835, 5.185, 4.528], [6.273, 3.947, 3.783], [8.308, 1.215, 2.061], [10.014, 4.735, 8.971], [5.601, 4.419, 1.444], [5.967, 1.956, 9.361], [7.711, 7.338, 9.368], [2.963, 5.148, 8.598], [6.844, 0.576, 0.308]], "O": [[6.04, 5.172, 4.359], [10.016, 6.09, 1.463], [4.554, 4.146, 0.619], [9.023, 3.806, 9.127], [5.578, 9.971, 3.141], [3.421, 4.425, 9.662], [7.345, 6.943, 10.604], [8.273, 6.59, 5.935], [6.622, 2.821, 8.555], [4.248, 6.818, 3.049], [8.811, 8.92, 5.0], [5.025, 10.138, 5.581], [4.512, 1.036, 4.094], [6.46, 7.712, 4.414], [0.5, 3.822, 4.291], [4.221, 6.817, 5.476], [7.865, 8.617, 8.995], [1.733, 4.826, 8.126], [2.717, 2.485, 3.337], [1.237, 5.679, 0.551], [9.849, 10.699, 6.565], [0.412, 1.711, 2.556], [6.494, 5.432, 1.143], [6.799, 2.932, 4.534], [6.827, 0.571, 4.724], [5.533, 5.536, 10.03], [11.014, 10.216, 4.231], [5.781, 3.659, 2.551], [8.444, 1.626, 3.36], [8.679, 7.003, 3.255], [7.166, 10.401, 10.893], [10.725, 3.722, 0.876], [0.96, 5.496, 5.947], [0.296, 10.477, 1.212], [5.007, 8.588, 7.493], [6.469, 1.586, 10.546], [10.997, 1.31, 8.259], [7.056, 0.917, 1.619], [4.678, 1.684, 8.98], [1.075, 1.418, 5.03], [1.975, 7.531, 2.035], [6.441, 10.694, 7.66], [3.901, 10.836, 7.634], [4.002, 10.516, 10.165], [8.868, 4.476, 3.139], [2.017, 10.117, 5.775], [3.156, 7.102, 10.856], [3.914, 1.074, 1.546], [9.346, 1.092, 1.189], [2.429, 11.02, 3.313], [2.376, 1.113, 8.982], [2.11, 8.078, 4.445], [0.528, 1.529, 10.859], [0.22, 8.462, 6.106], [0.683, 10.252, 9.664], [8.72, 1.977, 7.182], [7.695, 4.443, 6.918], [9.558, 9.277, 10.782], [10.807, 6.045, 3.896], [10.52, 4.973, 7.733], [8.863, 0.024, 8.992], [3.748, 6.122, 8.089], [8.058, 6.351, 8.424], [0.768, 8.059, 0.006], [2.596, 7.987, 6.951], [2.075, 5.51, 3.838], [5.996, 6.348, 7.051], [10.394, 5.493, 10.089]], "P": [[1.904, 7.134, 0.532], [9.586, 5.735, 3.004], [3.763, 0.429, 9.117], [7.426, 5.95, 7.065], [5.542, 10.885, 4.262], [5.211, 10.092, 7.158], [3.425, 1.151, 2.904], [1.765, 8.575, 5.856], [10.814, 5.113, 0.493]], "Si": [[10.181, 9.585, 5.475], [1.115, 2.487, 3.781], [0.865, 0.795, 9.473], [9.586, 0.718, 7.733], [8.038, 7.564, 4.624], [4.265, 7.18, 7.04], [10.963, 1.024, 1.21], [1.351, 10.984, 4.535], [5.287, 6.598, 4.28], [0.072, 9.525, 10.985], [2.65, 6.905, 3.385], [8.325, 9.88, 9.919], [8.05, 3.219, 7.967]]}}, "structure_relaxed_by_dft": {"cubic_cell_side_angstrom": 11.058, "positions_angstrom": {"B": [[4.461, 4.712, 10.459], [6.456, 5.918, 10.962], [0.731, 5.169, 7.205], [7.401, 1.742, 4.207], [0.826, 5.189, 4.52], [6.278, 3.925, 3.805], [8.333, 1.226, 2.081], [9.993, 4.758, 8.955], [5.594, 4.365, 1.462], [5.935, 1.965, 9.392], [7.718, 7.317, 9.386], [2.95, 5.174, 8.616], [6.827, 0.595, 0.341]], "O": [[6.041, 5.156, 4.369], [9.99, 6.072, 1.457], [4.54, 4.106, 0.633], [9.033, 3.793, 9.097], [5.633, 9.96, 3.165], [3.392, 4.424, 9.674], [7.357, 6.888, 10.612], [8.271, 6.568, 5.93], [6.624, 2.814, 8.592], [4.249, 6.811, 3.057], [8.827, 8.885, 4.972], [5.049, 10.124, 5.593], [4.543, 1.016, 4.109], [6.45, 7.701, 4.433], [0.512, 3.819, 4.294], [4.226, 6.791, 5.494], [7.842, 8.604, 9.027], [1.71, 4.902, 8.137], [2.757, 2.478, 3.372], [1.208, 5.709, 0.537], [9.825, 10.681, 6.54], [0.47, 1.749, 2.512], [6.502, 5.369, 1.157], [6.833, 2.92, 4.552], [6.85, 0.559, 4.761], [5.528, 5.5, 10.044], [11.026, 10.2, 4.209], [5.769, 3.621, 2.58], [8.485, 1.593, 3.395], [8.632, 6.946, 3.244], [7.156, 10.426, 10.897], [10.737, 3.726, 0.844], [0.956, 5.519, 5.931], [0.31, 10.516, 1.189], [4.999, 8.596, 7.5], [6.401, 1.593, 10.588], [10.965, 1.313, 8.213], [7.075, 0.932, 1.65], [4.657, 1.692, 8.966], [1.072, 1.406, 5.008], [1.987, 7.535, 2.011], [6.437, 10.689, 7.68], [3.903, 10.838, 7.624], [3.944, 10.545, 10.155], [8.865, 4.433, 3.116], [2.029, 10.109, 5.76], [3.128, 7.103, 10.811], [3.962, 1.094, 1.568], [9.358, 1.136, 1.187], [2.461, 11.02, 3.305], [2.355, 1.123, 8.92], [2.125, 8.076, 4.436], [0.522, 1.557, 10.808], [0.235, 8.459, 6.095], [0.663, 10.266, 9.633], [8.675, 1.963, 7.155], [7.668, 4.442, 6.929], [9.55, 9.294, 10.784], [10.772, 6.031, 3.886], [10.498, 5.029, 7.722], [8.846, 0.019, 8.976], [3.764, 6.134, 8.116], [8.083, 6.35, 8.419], [0.764, 8.087, 0.009], [2.599, 7.983, 6.939], [2.056, 5.518, 3.807], [6.016, 6.375, 7.07], [10.353, 5.508, 10.088]], "P": [[1.893, 7.151, 0.512], [9.564, 5.704, 2.993], [3.736, 0.448, 9.092], [7.433, 5.952, 7.074], [5.576, 10.872, 4.283], [5.213, 10.09, 7.166], [3.463, 1.153, 2.919], [1.777, 8.572, 5.844], [10.799, 5.122, 0.48]], "Si": [[10.185, 9.57, 5.454], [1.14, 2.493, 3.774], [0.846, 0.811, 9.423], [9.552, 0.706, 7.704], [8.029, 7.541, 4.616], [4.274, 7.177, 7.054], [10.974, 1.07, 1.179], [1.366, 10.973, 4.514], [5.283, 6.581, 4.289], [0.069, 9.551, 10.971], [2.649, 6.909, 3.366], [8.306, 9.885, 9.923], [8.03, 3.206, 7.959]]}}, "run_times": ["melt and quench on the learned potential PET-MAD-S 1.6 (with VASP's single points, to correct its pressure), 6 runs (99 to 103 atoms): 5,975 to 11,218 s each on 4 vCPUs (AMD EPYC, Intel Xeon).", "r²SCAN+rVV10 relaxation in VASP, 6 runs (99 to 103 atoms): 258 to 1,530 s each on 16 vCPUs (AMD EPYC, Intel Xeon).", "r²SCAN response to a field in VASP, 4 runs (99 to 102 atoms): 1,150 to 2,744 s each on 16 vCPUs (AMD EPYC).", "r²SCAN response to a field in VASP (again, by damped steps, as the Born charges had missed their sum rule), 4 runs (99 to 102 atoms): 1,808 to 2,232 s each on 16 vCPUs (AMD EPYC).", "r²SCAN+rVV10 force constants in VASP, 4 runs (99 to 102 atoms): 539 to 1,507 s each on 16 vCPUs (AMD EPYC).", "r²SCAN+rVV10 elastic constants in VASP, 6 runs (99 to 103 atoms): 846 to 1,314 s each on 16 vCPUs (AMD EPYC, Intel Xeon).", "HSE06 levels in VASP, 4 runs (99 to 102 atoms): 76 to 169 s each on 16 vCPUs (AMD EPYC, Intel Xeon).", "r²SCAN optical spectrum in VASP, 4 runs (99 to 102 atoms): 555 to 1,078 s each on 16 vCPUs (AMD EPYC)."]}